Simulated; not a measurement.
{"formula": "Ir2NbSi", "space_group": "Cmcm", "property": "orbital make-up of the electronic states", "method": {"name": "r²SCAN, with Löwdin's projections of the states", "program": "our DFT code", "known_error": "In our tests on 61 crystals, our DFT code and VASP agreed within 0.05 eV on a centre and 1 point on a share nine times in ten, but another choice of orbitals often changes a share by 10 to 60% of itself, and typically moves a centre by 0.1 eV, or by 0.3 for an early metal's d and 0.7 for a metal's p."}, "notes": ["Our DFT code projects the states on free atoms' orbitals, made orthogonal by Löwdin's method, and our own script averages over energy, so counts and shares are approximate.", "A shell's centre is the mean energy of the middle 80% of its filled states, over all its element's atoms, and its marks are the means around their 10% and 90% points. Its count includes its share of the bonds, so a formally empty shell has one too.", "Energies are from the Fermi level, and states are counted down to −12 eV, or −17 for Nb 4d and Si 3p. A shell may have gaps between its marks, so its centre is a mean and needn't be a level. Weight in a distant band can pull a mark far out, and the centre too.", "Densities of states are of both spins, and are converged to about 5%, except beside narrow peaks and in dips. Those at the Fermi level are averaged over about 0.1 eV, so beside a steep edge they take in its tail.", "The rest of the states lies in shells that aren't named, such as most elements' outer s, or in no orbital, as between the atoms. Most metals' empty p shells aren't projected on, so their neighbours' counts and shares take in part of that weight.", "These states are calculated without spin–orbit coupling, which would split Ir 5d."], "values": {"filled_shells": {"Ir 5d": {"electrons_per_atom": 8.0, "centre_eV": -3.76, "lower_mark_eV": -6.4, "upper_mark_eV": -1.2}, "Nb 4d": {"electrons_per_atom": 4.2, "centre_eV": -3.18, "lower_mark_eV": -6.7, "upper_mark_eV": -0.9}, "Si 3p": {"electrons_per_atom": 2.8, "centre_eV": -5.32, "lower_mark_eV": -7.6, "upper_mark_eV": -1.8}}, "states_at_the_fermi_level_per_eV_per_atom": 0.4, "mean_states_per_eV_per_atom_in_ranges_from_the_fermi_level": {"−1.5 to 0 eV": 0.6, "−0.3 to 0 eV": 0.49, "0 to 0.3 eV": 0.38, "0 to 1.5 eV": 0.65}, "shares_at_the_fermi_level_percent": {"Ir 5d": 60, "Nb 4d": 24, "Si 3p": 9, "the rest": 7}, "states_at_the_fermi_level_per_eV_per_atom_of_its_element": {"Ir 5d": 0.48, "Nb 4d": 0.38, "Si 3p": 0.15}}, "structure": {"cell": {"a": 3.72, "b": 9.355, "c": 6.788}, "sites": [["Ir", "8f", 0, 0.1378, 0.0438], ["Nb", "4c", 0, 0.4418, 0.25], ["Si", "4c", 0, 0.7232, 0.25]], "relaxed_in": "r²SCAN", "starting_structure": "a calculated one from the Alexandria database"}, "ground_state": {"method": "r²SCAN", "program": "our DFT code", "energy_above_hull_meV_per_atom": 67, "magnetic_order": "none"}, "notes_on_the_results": {"notes": ["Within 1.5 eV of the Fermi level the density of states, per eV and atom and averaged over about 0.1 eV, is highest (1.00) at the lower end of that range. Within 1.5 eV of the Fermi level it is lowest (0.35) at −0.50 eV."]}, "run_times": {"this_property": ["Our DFT code, r²SCAN single point with density of states (8 atoms, 600 k-points, 3,610-point k-mesh for the density of states): 38 s on 16 vCPUs (Intel Xeon)."]}}